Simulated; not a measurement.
{"formula": "BaZnGaF7", "space_group": "P2_1/c", "property": "point defect", "of": {"defect": "Li on Zn's site"}, "method": {"name": "r²SCAN supercell at one k-point, searched from several starting structures in PBEsol, corrected for its size, and set against HSE06's band edges", "program": "VASP 6.6.1, with our DFT code for the band edges and the permittivity, and pydefect 0.10.1 for the correction", "known_error": "Twenty-four acceptors' levels were 0.26 eV from measured ones on average, and mostly too deep; formation energies were 0.5 eV off for Schottky and Frenkel pairs, nearly all in halides, and a like calculation of neutral oxygen vacancies was 0.8 eV off."}, "notes": ["Charges from +1 to −1 were calculated, in a supercell of 80 atoms whose images lie 10.1 Å apart. There, at one mean-value k-point, away from Γ, VASP relaxed eight defect structures with PBEsol, and then, with r²SCAN, the best at each charge that the defect held. A relaxation stops, often at its first step in the second functional, once it is predicted to gain under 4 meV more in the first or 8 meV in the second, and that gain is counted. One that runs out of steps may have up to 50 meV left. The size correction (after Kumagai and Oba) uses a static permittivity of 8.1 to 10.3 by axis.", "Only the nearest neighbours are listed, so longer bonds may be left out.", "The remaining notes are on the crystal's structure and ground state.", "The gap of a halide in r²SCAN is typically 25 to 35% too narrow, by our tests."], "caution": "Some of these results are doubtful; see the notes after them.", "values": {"stable_charges": null, "transition_levels": null, "formation_energy_with_fermi_level_at_valence_band_top_eV": null, "formation_energy_with_fermi_level_in_mid_gap_eV": null}, "structure": {"cell": {"a": 5.381, "b": 10.792, "c": 9.053, "beta": 94.91}, "sites": [["Ba", "4e", 0.2221, 0.1682, 0.0406], ["Zn", "4e", 0.1825, 0.5631, 0.1145], ["Ga", "4e", 0.31, 0.6204, 0.7388], ["F", "4e", 0.0152, 0.5209, 0.7254], ["F", "4e", 0.1106, 0.7329, 0.2096], ["F", "4e", 0.1509, 0.095, 0.5018], ["F", "4e", 0.2886, 0.5919, 0.5304], ["F", "4e", 0.3327, 0.6511, 0.9431], ["F", "4e", 0.4007, 0.2112, 0.7798], ["F", "4e", 0.4997, 0.5294, 0.2376]], "relaxed_in": "r²SCAN", "starting_structure": "a measured one from the Crystallography Open Database"}, "ground_state": {"method": "r²SCAN", "program": "our DFT code", "energy_above_hull_meV_per_atom": 0, "magnetic_order": "none"}, "notes_on_the_results": {"notes": ["The band edges are HSE06's, by our DFT code, 7.4 eV apart. Aligned by the mean electrostatic potential, HSE06's valence-band top lies 1.32 eV below r²SCAN's, and its conduction-band bottom 0.46 eV above r²SCAN's, whose gap is 5.62 eV with the supercell's settings. Unless it is said below, a deep level stays put while those edges move, so its depth changes by that edge's shift.", "The defect's levels aren't settled, since at a charge of +1 and 0 a run didn't finish or didn't settle.", "The study goes on without counting those runs of the defect, so none of the numbers below is settled. That leaves no calculated state at a charge of +1, though one there may be stable. It may lie far lower, so any formation energy below may be far too high, and any charge beyond those that were calculated is a guess. As the Fermi level rises through the gap, the defect's charge goes from 0 to −1. (0/−1) lies 2.46 eV above the valence-band top and 4.94 eV below the conduction-band bottom: its hole traps itself on a single Zn (one with 6 F neighbours). That comes from the closed shell's own orbital, counted from the band edge, which avoids the self-interaction that spreads such a carrier. This level moves with that edge, so HSE06's shift is no part of its depth.", "At a charge of −1, it has 6 F at 1.97 to 2.15 Å, where Zn had 6 F at 1.99 to 2.08 Å. At a charge of 0 the defect has the trapped hole. 55% of its orbital is on one Zn, with 33% in all on two F nearby. The Zn's 6 bonds to F, of 1.94 to 2.12 Å, shorten by between 0.04 and 0.19 Å.", "Formation energy, not settled: −0.84 eV with the Fermi level in mid-gap (0.41 eV at the valence-band top and −4.54 eV at the conduction-band bottom), under the conditions of growth that favour the defect most, with chemical potentials, counted from the elements at 0 K, of −5.25 eV for Li and −5.63 eV for Zn, in equilibrium with F₂ gas at 1000 K and 1 bar, solid BaGaF₅ from the Materials Project and solid LiF from the Materials Project. Where the energy is below zero, the defect would form until it had moved the Fermi level.", "At a charge of 0 the defect can capture an electron from the conduction-band bottom, which frees 4.94 eV. Its luminescence isn't settled, since its levels aren't, so these numbers are only for information. The atoms then move, by 2.7 amu^½ Å in mass-weighted distance, and give 1.64 eV to phonons, so the emission peaks at 3.31 eV. Of that relaxation, 0.56 eV is the correction for the cell's size, mostly for the ions' polarisation beyond it. The motion and its forces are only those within the cell. By the forces that set off that motion, the phonons' mean energy is 63 meV, and so the Huang–Rhys factor is 26. That makes the band 0.76 eV wide at half its height in the cold, and 0.83 eV at 300 K. The two states' parabolas cross 1.7 eV up, which is the classical barrier to capture without light. Any error in HSE06's gap passes into these energies.", "At a charge of +1 at least one starting structure didn't settle, or rearranged the whole cell, and is left out."]}, "run_times": {"this_property": ["Our DFT code, r²SCAN single point (40 atoms, 24 k-points): 7 s on 16 vCPUs (AMD EPYC 9R45).", "Our DFT code, HSE06 single point with band energies (40 atoms, 12 k-points, bands at 1 k-point): 6.2 min on 16 vCPUs (Intel Xeon).", "Our DFT code, r²SCAN single point with band energies (40 atoms, 40 k-points, bands at 4 k-points): 14 s on 16 vCPUs (AMD EPYC).", "Our DFT code, r²SCAN DFPT Γ-point phonons, permittivity and Born charges with their ground state (40 atoms, 24 k-points, further k-points of its own for the field's response): 2.0 min on 16 vCPUs (AMD EPYC).", "pydefect, finite-size charge corrections, 14 runs: 2 to 5 s each on 4 vCPUs, summing to 40 s.", "Its runs, timed or not, include those on the perfect crystal, and any on an element, but not those behind its hull of competing phases."]}}